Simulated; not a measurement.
{"material": "amorphous Si₇₉Sc₁₃Al₈ oxynitride with 26% N", "family": "silicate, aluminate and oxynitride glasses", "design": {"Al": 8, "Mg": 0, "Sr": 0, "La": 0, "Y": 0, "Sc": 13, "Ta": 0, "Ti": 0, "nitrogen": 26}, "nominal_atomic_percent": {"Si": 29.51, "Sc": 4.86, "Al": 2.99, "O": 46.36, "N": 16.29}, "method": "A learned potential (a NEP fitted to r²SCAN) cooled 16 melts of about 400 atoms from 4094 K at 7 K/ps in LAMMPS. Anions were kept from pairing in the melts, and any percentage of N in the name is of the anions. The densities and neighbours are the potential's, at 300 K, over the 16 that stayed amorphous. The mean coordination counts the anions around a cation, which lie within 2.4 Å of Al, 2.75 Å of Sc and 2.1 Å of Si, or 0.1 Å more for nitrogen. The neighbours are counted in the same way. The rest are means over small cells, which the potential quenched faster. r²SCAN in the DFT code relaxed the atoms without spin, in a cell whose volume the potential had set, and HSE06 was run on the result. A gap lies between a cell's highest filled and lowest empty levels at Γ, so tail and defect states count. The formation energy is from the elements' crystals and O₂ and N₂ molecules, with no correction. The quench is many orders of magnitude faster than any real melt's, and the glass has no hydrogen or pores, so a deposited film may be denser or lighter. This composition may crystallise, unmix or lose nitrogen when it is really melted.", "check_against_measurements": {"summary": "This method's density was compared with 56 measurements on bulk silicate, aluminate and oxynitride glasses, of which 23 were new after the potential's last refit. It was 4% low on average and 11% low at worst, in the only glass with Ta, and a change between two glasses was off by 3.7% (root mean square). Only one glass had Ti, and every one with nitrogen also had Mg, Sr, Sc, Y or La. The number density is the same quantity over the known mean mass, so it has the same errors. No deposited film was compared, and nor was any gap, formation energy or coordination number.", "properties": {"density": {"bar": "met", "least_change_taken_as_resolved": "8%"}, "number density": {"bar": "met", "least_change_taken_as_resolved": "8%"}}}, "density_g_per_cm3": {"mean": 2.668, "standard_error": 0.012}, "atoms_per_nm3": {"mean": 76.598, "standard_error": 0.345}, "mean_coordination": {"mean": 4.182, "standard_error": 0.008}, "formation_energy_ev_per_atom": {"mean": -2.456, "standard_error": 0.011}, "r2scan_gap_ev": {"mean": 3.154, "standard_error": 0.13}, "hse06_gap_ev": {"mean": 4.305, "standard_error": 0.149}, "each_glass_density_g_per_cm3": [2.621, 2.622, 2.651, 2.67, 2.63, 2.749, 2.759, 2.701, 2.662, 2.673, 2.636, 2.571, 2.668, 2.701, 2.656, 2.713], "neighbours": {"Al": {"O": {"number": 3.037, "distance_angstrom": 1.793}, "N": {"number": 1.058, "distance_angstrom": 1.89}}, "Sc": {"O": {"number": 4.013, "distance_angstrom": 2.176}, "N": {"number": 1.339, "distance_angstrom": 2.246}}, "Si": {"O": {"number": 2.608, "distance_angstrom": 1.639}, "N": {"number": 1.391, "distance_angstrom": 1.73}}}, "small_cells": {"asked": 6, "relaxed": 6, "with_hse06": 6, "whose_relaxation_ended_early": 0, "with_crystalline_order": 0}, "run_times": ["a learned potential's quench at 7 K/ps in LAMMPS, 4 melts to a run, 4 runs (399 to 404 atoms): 3,518 to 4,807 s each on 4 vCPUs (AMD EPYC).", "a learned potential's quench of 6 small cells in LAMMPS (80 atoms): 200 s on 4 vCPUs (AMD EPYC).", "r²SCAN relaxation, 6 runs (78 to 83 atoms): 14 to 68 s each on 16 vCPUs (AMD EPYC, Intel Xeon).", "r²SCAN single point, 6 runs (78 to 83 atoms): 6 to 7 s each on 16 vCPUs (AMD EPYC, Intel Xeon).", "HSE06 single point, 6 runs (78 to 83 atoms): 12 to 26 s each on 16 vCPUs (AMD EPYC, Intel Xeon)."]}